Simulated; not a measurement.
{"formula": "Co(SCN)2", "space_group": "C2/m", "property": "magnetic ordering temperature, exchange couplings and magnons", "method": {"name": "r²SCAN+rVV10 fit to collinear orders' energies, with a classical Monte Carlo", "program": "The DFT code and UppASD 6.0.2", "known_error": "On insulators in our tests, it came within a quarter of the measured ordering temperature for 8 of 17, and was mostly too high."}, "notes": ["These values belong to the calculated collinear order, which may well not be the real one, and another order would have others.", "The couplings are from the energies of collinear orders, with the relaxed crystal held. 18 runs were made, in cells of up to 28 atoms. The k-meshes have 45 to 108 points.", "The Curie–Weiss temperature is much rougher than an ordering temperature, and can have the wrong sign where couplings compete.", "With the same couplings, quantum spins S would have mean-field and Curie–Weiss temperatures (S + 1)/S times as large as these classical ones.", "The remaining notes are on the crystal's structure and ground state.", "A real form can lie above another if it is made at high pressure or temperature. DFT can also misrank two forms, as r²SCAN puts rutile above anatase, and hcp Co above bcc.", "Without a U, the gap in r²SCAN+rVV10 of a compound with moments on an open d shell can be several times too narrow.", "r²SCAN+rVV10 can choose the wrong magnetic order, or give one to a crystal that really has none."], "caution": "Some of these results are doubtful; see the notes after them.", "values": {"neel_temperature_K": null}, "structure": {"cell": {"a": 10.524, "b": 3.685, "c": 6.032, "beta": 105.55}, "sites": [["Co", "2a", 0, 0, 0], ["C", "4i", 0.2373, 0, 0.7856], ["N", "4i", 0.1363, 0, 0.8309], ["S", "4i", 0.3823, 0, 0.7325]], "relaxed_in": "r²SCAN+rVV10", "starting_structure": "a measured one from the Crystallography Open Database"}, "measured": ["The measured magnetic order is antiferromagnetic, at 1.5 K, by neutron diffraction, on a powder (Bassey et al., arXiv:2003.03448, 2020).", "The measured Néel temperature is 20 K, from the magnetic susceptibility, on a powder (Bassey et al., arXiv:2003.03448, 2020).", "A real order can be non-collinear, or repeat over a longer distance than any of the few arrangements that are calculated."], "ground_state": {"method": "r²SCAN+rVV10", "program": "dft", "energy_above_hull_meV_per_atom": 366, "magnetic_order": "antiferromagnetic"}, "notes_on_the_results": {"notes": ["The fit is too poor for any of the figures below to be given as a value. Such a misfit comes from couplings of more than two spins, from orbitals that are filled differently in different orders, or from longer couplings than could be fitted.", "They are fitted to E = −Σ J e·e over pairs of unit vectors, so a positive J favours parallel spins. There are 6 couplings, out to 7.4 Å, which take in those of longer bonds. Of the couplings, 2 are too small to tell from none, and taken as none. The fit misses the energies by 13 meV per spin, where those energies span 110 meV per spin. The spins are Co 3.0 μB, by the orders' net moments.", "The chief couplings in meV, each with the first atom's number of such neighbours and how their spins lie: Co–Co +26.9 (2 at 3.69 Å, half opposed), +16.2 (2 at 6.03 Å, parallel), −10.6 (4 at 7.07 Å, half opposed), −13.6 (2 at 7.37 Å, opposed).", "All of one atom's couplings add up to: Co +59.7 meV. In such a sum each counts as positive where it favours this order. In the model, parallel spins lie 21 meV per spin above this order, with the structure held.", "Cooled in UppASD, the model ends in a spiral or canted state, 0.30 meV per spin below this order. That gain is 1.0% of the cooled state's energy. In that state the Co–Co pairs at 3.69 Å that are opposed in this order have a mean cosine of +0.10, and the Co–Co pairs at 3.69 Å that are parallel in this order have a mean cosine of +0.10. The gain is under twice what the fit misses its own energies by, so it doesn't show which state is really lower.", "In a classical Monte Carlo (UppASD) the cooled state orders at 66 K, against 233 K in mean field. That state isn't the collinear order that was calculated, but is nearly level with it and has no net moment either. In one direction its order has next to no stiffness, since its layers or chains are hardly coupled or since couplings cancel, and a lone layer or chain of such spins never quite orders. So the Monte Carlo's figure is only an estimate: the temperature at which the order spreads across the finite sample that was simulated, or across one of its layers. Whether and where the real crystal orders would depend on its anisotropy and on quantum fluctuations, which are left out. Couplings that oppose this order cancel 45% of those that favour it. The Monte Carlo's figure is sensitive to errors in that share. The Curie–Weiss temperature is +65 K.", "The remaining notes are on the crystal's structure and ground state.", "Started from a learned potential's guess instead, DFT relaxes the crystal into another form, with space group P-1 and 15.14 Å³ per atom, which is 9 meV per atom lower.", "Another structure of this formula, in space group C2/m too, with much the same sites but 7% smaller in volume, lies 6 meV per atom below the crystal."]}, "run_times": {"this_property": ["r²SCAN+rVV10 single point, 18 runs (spin-polarised): from 17 s (14 atoms, 96 k-points) to 1.7 min (28 atoms, 45 k-points) on 16 vCPUs (AMD EPYC), summing to 13 min.", "UppASD, classical Heisenberg Monte Carlo temperature scan with the model's ground state (4 spins and 20 couplings per cell, supercells of some thousands of spins): 2.5 min on 16 vCPUs (AMD EPYC).", "Together these used 4.1 vCPU-hours."]}}